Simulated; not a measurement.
{"series": "Capture at the (-2/-3) level of defects on a site of Al in α-Al₂O₃", "what_changes": "the atom that is put in", "about": "These values are gathered from the members' own records, and the series may have further members that aren't given here. A pair of members is compared in the methods that have both. The methods disagree on it if two put it in opposite orders, each by more than any stated margin, and it's otherwise too close to tell if one is within that margin. Signs are counted likewise. A percentage is null where the mean size is within the margin. Agreement between methods doesn't show that they're right.", "quantities": [{"quantity": "the level above the valence band, in eV", "methods_and_checks": ["DFT, in supercells of 120 to 224 sites, with the screened hybrid HSE06, r²SCAN with 1/ε∞ of exact exchange (DD-r²SCAN), the middle-range hybrid HISS and plain r²SCAN. Each has its own band edges and its own curves, along the line between the two charges' minima. A small v is a vacancy. HSE06's levels passed their lab check, missing 55 measured ones, mostly in Si, Ge and GaN, by 0.13 eV on average (10% of the gap), while HISS's and r²SCAN's failed it. HSE06's differences within a host missed by 0.14 eV, nearly their own mean size, its only three in oxides were about 0.4 eV too shallow, and no gate oxide or silicon nitride was checked."], "members": [{"member": "v_Al", "note": "Its own record has further notes.", "HSE06": 1.88, "DD-r²SCAN": 2.97, "HISS": 2.42, "r²SCAN": 1.28}, {"member": "C_Al", "note": "-2 is never the stable charge. Its own record has further notes.", "HSE06": 5.94, "DD-r²SCAN": 6.91, "HISS": 6.58, "r²SCAN": 5.13}, {"member": "Si_Al", "note": "Its own record has further notes. It's outside the gap in r²SCAN.", "HSE06": 7.85, "DD-r²SCAN": 8.98, "HISS": 8.49, "r²SCAN": 7.23}, {"member": "P_Al", "note": "-3 is never the stable charge. Its own record has further notes.", "HSE06": 7.25, "DD-r²SCAN": 8.18, "HISS": 7.84, "r²SCAN": 6.45}, {"member": "Ge_Al", "note": "-2 is never the stable charge.", "HSE06": 7.75, "DD-r²SCAN": 8.88, "HISS": 8.42, "r²SCAN": 7.04}, {"member": "As_Al", "note": "-3 is never the stable charge.", "HSE06": 7.7, "DD-r²SCAN": 8.66, "HISS": 8.34, "r²SCAN": 6.9}, {"member": "Mo_Al", "note": "It's outside the gap in r²SCAN.", "HSE06": 7.92, "DD-r²SCAN": 9.2, "HISS": 8.77, "r²SCAN": 7.16}, {"member": "Rh_Al", "note": "-3 is never the stable charge. Its own record has further notes.", "HSE06": 7.95, "DD-r²SCAN": 9.36, "HISS": 8.91, "r²SCAN": 7.15}, {"member": "Pd_Al", "note": "Its own record has further notes.", "HSE06": 6.62, "DD-r²SCAN": 7.98, "HISS": 7.57, "r²SCAN": 5.81}, {"member": "W_Al", "note": "-2 is never the stable charge. -3 is never the stable charge. Its own record has further notes. ", "HSE06": 7.5, "DD-r²SCAN": 8.76, "HISS": 8.32, "r²SCAN": 6.73}, {"member": "Os_Al", "note": "-2 is never the stable charge. Its own record has further notes.", "HSE06": 7.04, "DD-r²SCAN": 8.46, "HISS": 8.0, "r²SCAN": 6.21}, {"member": "Ir_Al", "note": "-2 is never the stable charge. -3 is never the stable charge. Its own record has further notes.", "HSE06": 7.0, "DD-r²SCAN": 8.34, "HISS": 7.94, "r²SCAN": 6.12}, {"member": "Pt_Al", "note": "-2 is never the stable charge.", "HSE06": 6.08, "DD-r²SCAN": 7.35, "HISS": 7.0, "r²SCAN": 5.24}, {"member": "Hg_Al", "HSE06": 7.4, "DD-r²SCAN": 8.62, "HISS": 8.22, "r²SCAN": 6.57}], "agreement": {"margin": 0.03, "all methods": {"on_each_member's_sign": {"agree": 14, "disagree": 0}, "on_each_pair's_order": {"agree": 85, "disagree": 5}}, "DD-r²SCAN against HSE06": {"on_each_member's_sign": {"agree": 14, "disagree": 0}, "on_each_pair's_order": {"agree": 87, "disagree": 3}, "mean_difference": 1.2, "mean_absolute_difference_as_percent_of_the_mean_size": 17.5, "mean_absolute_difference_in_changes_between_members_as_percent_of_their_mean_size": 13.7}, "HISS against HSE06": {"on_each_member's_sign": {"agree": 14, "disagree": 0}, "on_each_pair's_order": {"agree": 87, "disagree": 2, "too_close_to_tell": 2}, "mean_difference": 0.781, "mean_absolute_difference_as_percent_of_the_mean_size": 11.4, "mean_absolute_difference_in_changes_between_members_as_percent_of_their_mean_size": 12.6}, "r²SCAN against HSE06": {"on_each_member's_sign": {"agree": 14, "disagree": 0}, "on_each_pair's_order": {"agree": 88, "disagree": 2}, "mean_difference": -0.776, "mean_absolute_difference_as_percent_of_the_mean_size": 11.3, "mean_absolute_difference_in_changes_between_members_as_percent_of_their_mean_size": 6.1}}}, {"quantity": "the mean of the two charges' relaxation energies, in eV", "methods_and_checks": ["DFT, in supercells of 120 to 224 sites, with the screened hybrid HSE06, r²SCAN with 1/ε∞ of exact exchange (DD-r²SCAN), the middle-range hybrid HISS and plain r²SCAN. Each has its own band edges and its own curves, along the line between the two charges' minima. A small v is a vacancy. These missed their lab check: 20 in HSE06, mostly in GaN, were too large by 0.17 eV on average (53% of their mean), as an offset and not a factor, though changes within a host were good to 28%."], "members": [{"member": "v_Al", "note": "Its own record has further notes.", "HSE06": 1.28, "DD-r²SCAN": 1.64, "HISS": 1.64}, {"member": "C_Al", "note": "-2 is never the stable charge. Its own record has further notes.", "HSE06": 1.71, "DD-r²SCAN": 1.83, "HISS": 1.85, "r²SCAN": 1.6}, {"member": "Si_Al", "note": "Its own record has further notes. r²SCAN's rests on an extended curve.", "HSE06": 2.1, "DD-r²SCAN": 2.35, "HISS": 2.36, "r²SCAN": 2.07}, {"member": "P_Al", "note": "-3 is never the stable charge. Its own record has further notes. HSE06's and r²SCAN's rest on an extended curve.", "HSE06": 2.28, "DD-r²SCAN": 2.41, "HISS": 2.42, "r²SCAN": 2.2}, {"member": "Ge_Al", "note": "-2 is never the stable charge.", "HSE06": 1.64, "DD-r²SCAN": 1.78, "HISS": 1.81, "r²SCAN": 1.55}, {"member": "As_Al", "note": "-3 is never the stable charge. HSE06's and r²SCAN's rest on an extended curve.", "HSE06": 2.04, "DD-r²SCAN": 2.22, "HISS": 2.21, "r²SCAN": 1.97}, {"member": "Mo_Al", "HSE06": 1.07, "DD-r²SCAN": 1.12, "HISS": 1.12, "r²SCAN": 1.06}, {"member": "Rh_Al", "note": "-3 is never the stable charge. Its own record has further notes. HSE06's and r²SCAN's rest on an extended curve.", "HSE06": 2.5, "DD-r²SCAN": 2.55, "HISS": 2.5}, {"member": "Pd_Al", "note": "Its own record has further notes.", "HSE06": 1.68, "DD-r²SCAN": 1.67, "HISS": 1.68, "r²SCAN": 1.64}, {"member": "W_Al", "note": "-2 is never the stable charge. -3 is never the stable charge. Its own record has further notes. ", "HSE06": 1.66, "DD-r²SCAN": 1.76, "HISS": 1.76, "r²SCAN": 1.61}, {"member": "Os_Al", "note": "-2 is never the stable charge. Its own record has further notes. HSE06's and r²SCAN's rest on an extended curve.", "HSE06": 2.76, "DD-r²SCAN": 3.05, "HISS": 3.07, "r²SCAN": 2.72}, {"member": "Ir_Al", "note": "-2 is never the stable charge. -3 is never the stable charge. Its own record has further notes. HSE06's, DD-r²SCAN's and r²SCAN's rest on an extended curve.", "HSE06": 2.85, "DD-r²SCAN": 2.92, "HISS": 2.84, "r²SCAN": 2.75}, {"member": "Pt_Al", "note": "-2 is never the stable charge.", "HSE06": 1.58, "DD-r²SCAN": 1.72, "HISS": 1.71, "r²SCAN": 1.56}, {"member": "Hg_Al", "HSE06": 1.35, "DD-r²SCAN": 1.44, "HISS": 1.47, "r²SCAN": 1.28}]}, {"quantity": "the classical barrier to capturing an electron, in eV, where the level is in the gap and the curves give one under 2.5", "methods_and_checks": ["DFT, in supercells of 120 to 224 sites, with the screened hybrid HSE06, r²SCAN with 1/ε∞ of exact exchange (DD-r²SCAN), the middle-range hybrid HISS and plain r²SCAN. Each has its own band edges and its own curves, along the line between the two charges' minima. A small v is a vacancy. These missed their lab check: half of 16 in HSE06 were 0.12 to 2.3 eV where the measured activation energy is under 0.09, so a high one doesn't show that the real capture is slow."], "members": [{"member": "v_Al", "note": "Its own record has further notes. HSE06's is over 2.5."}, {"member": "C_Al", "note": "-2 is never the stable charge. Its own record has further notes.", "HSE06": 0.02, "r²SCAN": 0.01}, {"member": "Si_Al", "note": "Its own record has further notes."}, {"member": "P_Al", "note": "-3 is never the stable charge. Its own record has further notes. DD-r²SCAN's and HISS's rest on an extended curve.", "DD-r²SCAN": 0.04}, {"member": "Ge_Al", "note": "-2 is never the stable charge.", "DD-r²SCAN": 0.07}, {"member": "As_Al", "note": "-3 is never the stable charge. DD-r²SCAN's rests on an extended curve.", "DD-r²SCAN": 0.07}, {"member": "Mo_Al", "DD-r²SCAN": 0.01, "HISS": 0.04}, {"member": "Rh_Al", "note": "-3 is never the stable charge. Its own record has further notes."}, {"member": "Pd_Al", "note": "Its own record has further notes.", "HSE06": 0.01, "DD-r²SCAN": 0.03, "HISS": 0.0, "r²SCAN": 0.03}, {"member": "W_Al", "note": "-2 is never the stable charge. -3 is never the stable charge. Its own record has further notes. ", "DD-r²SCAN": 0.03}, {"member": "Os_Al", "note": "-2 is never the stable charge. Its own record has further notes."}, {"member": "Ir_Al", "note": "-2 is never the stable charge. -3 is never the stable charge. Its own record has further notes."}, {"member": "Pt_Al", "note": "-2 is never the stable charge.", "HSE06": 0.03, "r²SCAN": 0.02}, {"member": "Hg_Al", "HSE06": 0.07, "DD-r²SCAN": 0.0, "HISS": 0.01}]}]}